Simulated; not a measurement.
{"formula": "Sc2O3", "space_group": "C2/m", "property": "phonon spectrum", "method": {"name": "harmonic phonons by finite displacements in r²SCAN", "program": "The DFT code for the forces and phonopy 4.13 for the interpolation, with our own scripts for the force constants and sums", "known_error": "In our tests of r²SCAN on insulators without moments, the highest optical frequency at Γ, without any longitudinal shift, was typically 1.3% from the measured one (91 crystals) and the entropy at 298 K 1.2% (62), with nine in ten within about 6 and 4%, but one soft polar mode was 30% too low."}, "notes": ["The force constants are from frozen waves at 14 distinct wavevectors, on a superlattice that is at least 12 Å across.", "The LO–TO splitting is from Born charges and ε∞ found by perturbation theory with r²SCAN.", "The optical frequencies at Γ are without the shift of the longitudinal modes.", "The sums over the modes are given whether or not the crystal survives to each temperature, and leave out anharmonicity and thermal expansion.", "An instability between the calculated wavevectors could be missed, as could a weak one to a uniform strain.", "The Debye temperature is that of a Debye spectrum with the same mean frequency, and can lie far from the usual one, which rests on the sound waves.", "The dispersion's lines are in the reciprocal axes of the conventional cell, and run from Γ up to the wave that doubles the primitive cell. A point with * is interpolated, which is least sure for the lowest branches, and can make a real mode imaginary. At ζ = 0 the longitudinal modes have their shift for that direction.", "Wavevectors q are in the reciprocal axes of the conventional cell.", "The remaining notes are on the crystal's structure and ground state.", "The gap in r²SCAN is typically 20 to 30% too narrow, by our tests."], "caution": "The crystal's structure or ground state is in some doubt; see the notes after the results.", "values": {"has_imaginary_modes": false, "highest_frequency_cm-1": 738, "optical_frequencies_at_gamma_cm-1": [120, 130, 151, 153, 178, 180, 181, 188, 199, 216, 229, 245, 262, 296, 297, 299, 326, 332, 336, 356, 364, 384, 394, 402, 406, 430, 433, 437, 453, 462, 462, 476, 476, 481, 536, 547, 568, 584, 631, 677, 680, 686], "highest_longitudinal_frequency_at_gamma_cm-1": 738, "frequencies_at_zone_boundary_cm-1": {"q = (0, 0, 1/2)": [67, 72, 84, 104, 149, 172, 173, 175, 188, 188, 193, 204, 211, 217, 225, 234, 288, 298, 321, 322, 326, 347, 356, 387, 402, 406, 409, 414, 429, 440, 455, 457, 465, 472, 476, 498, 519, 536, 545, 598, 629, 649, 671, 715, 722], "q = (1/2, 1/2, 0)": [100, 129, 156, 183, 184, 200, 202, 211, 231, 231, 256, 260, 276, 284, 304, 311, 317, 324, 334, 343, 348, 365, 380, 391, 404, 420, 422, 430, 431, 435, 443, 458, 463, 479, 495, 501, 529, 535, 538, 582, 587, 614, 616, 638, 649], "q = (1, 0, 0)": [102, 121, 121, 123, 129, 134, 146, 162, 166, 177, 198, 201, 216, 232, 279, 282, 300, 314, 318, 321, 330, 345, 353, 354, 369, 392, 399, 417, 419, 434, 446, 463, 475, 480, 486, 488, 499, 538, 540, 602, 631, 657, 676, 705, 713], "q = (1/2, 1/2, 1/2)": [106, 123, 170, 177, 180, 186, 200, 214, 248, 256, 258, 267, 281, 282, 297, 306, 310, 325, 326, 351, 356, 358, 374, 386, 409, 410, 417, 431, 438, 439, 442, 444, 466, 480, 490, 494, 536, 538, 549, 591, 593, 604, 617, 634, 644], "q = (1, 0, 1/2)": [113, 114, 122, 136, 139, 139, 145, 151, 153, 194, 196, 205, 209, 244, 260, 266, 278, 296, 312, 332, 340, 342, 349, 384, 398, 402, 406, 417, 419, 435, 447, 464, 476, 478, 479, 481, 510, 514, 574, 606, 621, 645, 664, 699, 722]}, "dispersion_cm-1": {"(ζ, 0, 0)": {"ζ = 0": [0, 0, 0, 120, 130, 153, 159, 178, 180, 187, 199, 216, 218, 229, 245, 286, 296, 297, 310, 332, 332, 336, 356, 378, 384, 394, 403, 406, 433, 437, 453, 459, 462, 476, 476, 481, 515, 547, 568, 583, 624, 677, 680, 686, 718], "ζ = 1/2": [57, 69, 97, 121, 136, 143, 153, 163, 174, 181, 196, 216, 216, 229, 273, 285, 293, 298, 320, 323, 335, 345, 346, 368, 381, 397, 400, 403, 422, 444, 445, 462, 471, 475, 478, 488, 509, 539, 555, 593, 631, 661, 681, 696, 716], "ζ = 1": [102, 121, 121, 123, 129, 134, 146, 162, 166, 177, 198, 201, 216, 232, 279, 282, 300, 314, 318, 321, 330, 345, 353, 354, 369, 392, 399, 417, 419, 434, 446, 463, 475, 480, 486, 488, 499, 538, 540, 602, 631, 657, 676, 705, 713]}, "(0, ζ, 0)": {"ζ = 0": [0, 0, 0, 120, 134, 151, 153, 179, 180, 181, 188, 199, 216, 229, 245, 262, 296, 299, 327, 332, 336, 356, 364, 377, 384, 394, 402, 415, 430, 437, 453, 462, 462, 462, 476, 481, 535, 547, 568, 584, 631, 677, 680, 686, 711], "ζ = 1/2": [104, 128, 168, 176, 186, 193, 197, 213, 223, 244, 250, 266, 268, 296, 297, 315, 319, 321, 338, 338, 358, 359, 375, 393, 400, 410, 423, 427, 437, 440, 448, 460, 465, 473, 494, 495, 533, 535, 550, 561, 604, 604, 622, 634, 650], "ζ = 1": [102, 121, 121, 123, 129, 134, 146, 162, 166, 177, 198, 201, 216, 232, 279, 282, 300, 314, 318, 321, 330, 345, 353, 354, 369, 392, 399, 417, 419, 434, 446, 463, 475, 480, 486, 488, 499, 538, 540, 602, 631, 657, 676, 705, 713]}, "(0, 0, ζ)": {"ζ = 0": [0, 0, 0, 120, 130, 153, 154, 178, 180, 183, 199, 199, 216, 229, 245, 262, 296, 297, 299, 332, 336, 356, 361, 384, 394, 401, 406, 419, 433, 437, 453, 458, 462, 476, 476, 481, 520, 547, 559, 568, 630, 675, 677, 686, 732], "ζ = 1/4*": [35, 48, 99, 100, 133, 142, 169, 175, 176, 184, 191, 214, 214, 225, 239, 267, 280, 297, 310, 325, 337, 344, 356, 379, 400, 406, 415, 426, 431, 439, 441, 459, 464, 474, 476, 491, 521, 541, 550, 582, 635, 655, 675, 702, 729], "ζ = 1/2": [67, 72, 84, 104, 149, 172, 173, 175, 188, 188, 193, 204, 211, 217, 225, 234, 288, 298, 321, 322, 326, 347, 356, 387, 402, 406, 409, 414, 429, 440, 455, 457, 465, 472, 476, 498, 519, 536, 545, 598, 629, 649, 671, 715, 722]}}, "density_of_states": {"bin_width_cm-1": 40, "percent_of_modes": [0, 1, 3, 5, 9, 7, 7, 8, 10, 7, 9, 10, 5, 5, 3, 5, 4, 2, 0]}, "mean_frequency_cm-1": 370, "mean_frequency_by_element_cm-1": {"Sc": 281, "O": 430}, "debye_temperature_of_the_mean_frequency_K": 710, "widest_gap_cm-1": 0, "zero_point_energy_meV_per_atom": 68.9, "vibrational_free_energy_meV_per_atom": {"50 K": 69, "100 K": 68, "200 K": 61, "298 K": 48, "600 K": -30, "1000 K": -188}, "vibrational_entropy_J_per_K_mol_atoms": {"50 K": 0.5, "100 K": 2.9, "200 K": 9.9, "298 K": 16.6, "600 K": 31.6, "1000 K": 43.7}, "isochoric_heat_capacity_J_per_K_mol_atoms": {"50 K": 1.5, "100 K": 6.1, "200 K": 14.5, "298 K": 18.9, "600 K": 23.1, "1000 K": 24.3}, "isochoric_specific_heat_at_298_K_J_per_g_K": 0.686, "mean_on_site_force_constant_N_per_m": {"Sc": 255, "O": 194}, "rms_displacement_along_one_axis_at_298_K_Å": {"Sc": 0.067, "O": 0.075}, "rms_displacement_along_one_axis_at_0_K_Å": {"Sc": 0.041, "O": 0.054}, "rms_displacement_by_axis_at_298_K_Å": {"Sc": {"a": 0.072, "b": 0.062, "c": 0.066}, "O": {"a": 0.081, "b": 0.073, "c": 0.072}}}, "measured": ["Measured on Sc2O3 (cubic, Ia-3): heat capacity 94 J/(mol K).", "Measured on Sc2O3 (Ia-3): heat capacity 22.52 cal/(mol K), or 18.84 J/(K·mol of atoms) (298 K).", "Measured on Sc2O3 (Mn2O3 type, Ia-3): heat capacity 18.8 J/(K·mol of atoms) (298 K).", "Measured on Sc2O3 (Ia-3): highest zone-centre phonon 669 cm⁻¹ (powder, Raman).", "Measured on Sc2O3 (phase not stated): standard entropy 18.4 cal/(mol K) (298.15 K, includes estimated entropy below lowest measured temperature, cryogenic calorimetry)."], "structure": {"cell": {"a": 13.244, "b": 3.192, "c": 7.995, "beta": 100.61}, "sites": [["Sc", "4i", 0.1358, 0, 0.4867], ["Sc", "4i", 0.1917, 0, 0.1365], ["Sc", "4i", 0.4689, 0, 0.184], ["O", "2a", 0, 0, 0], ["O", "4i", 0.033, 0, 0.6586], ["O", "4i", 0.2907, 0, 0.3785], ["O", "4i", 0.3263, 0, 0.0349], ["O", "4i", 0.3741, 0, 0.7206]], "relaxed_in": "r²SCAN", "starting_structure": "a calculated one from the Open Quantum Materials Database"}, "ground_state": {"method": "r²SCAN", "program": "dft", "energy_above_hull_meV_per_atom": 66, "magnetic_order": "none"}, "notes_on_the_results": {"notes": ["The zone's boundary is listed only where a wave doubles the cell. The softest mode there has 65% of its kinetic energy on Sc and 35% on O, and moves the atoms mostly along b.", "The spectrum has no gap wider than 6 cm⁻¹.", "The remaining notes are on the crystal's structure and ground state.", "The crystal lies 66 meV per atom above another structure of this formula, a measured one (COD 4501808) in space group Ia-3."]}, "run_times": {"this_property": ["r²SCAN single point, 35 runs (15 atoms, 96 k-points): 10 to 24 s each on 4 vCPUs (AMD EPYC), summing to 12 min.", "r²SCAN single point, 244 runs: from 11 s (30 atoms, 48 k-points) to 83 s (60 atoms, 24 k-points) on 16 vCPUs, summing to 1.8 h.", "r²SCAN DFPT permittivity and Born charges with their ground state (15 atoms, 60 k-points, further k-points of its own for the field's response): 8 s on 16 vCPUs (AMD EPYC).", "phonopy, phonon spectrum and thermal properties from given force constants (15 atoms): 20 s on 4 vCPUs (Intel Xeon).", "phonopy, phonon density of states from given force constants (15 atoms): 4 s on 4 vCPUs (AMD EPYC).", "phonopy, phonon dispersion from given force constants (15 atoms): 2 s on 4 vCPUs (AMD EPYC).", "Together these used 30 vCPU-hours."]}}